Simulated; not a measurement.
{"formula": "Yb4Mg3H14", "space_group": "P-62m", "property": "band gap", "method": {"name": "HSE06, without phonons or spin–orbit coupling, but for the values that name the coupling", "program": "dft", "known_error": "In our tests on two compounds of divalent ytterbium, HSE06's gap without spin–orbit coupling was 0.3 and 0.85 eV narrower than the measured one."}, "notes": ["HSE06's band edges were sought on its k-mesh, at points where the ground state's bands lie at or near their edges, and where its own levels pointed to a narrower gap. So a place that symmetry doesn't fix is usually taken from those bands, and is only rough.", "The change that spin–orbit coupling makes to the gap is from HSE06 made self-consistent with it.", "HSE06 puts ytterbium's filled 4f levels too high, so a gap that starts from them is too narrow, and far too narrow with the coupling.", "Coordinates of k are in the reciprocal axes of the conventional cell.", "The remaining notes are on the crystal's structure and ground state.", "r²SCAN binds trivalent Yb too weakly, by about 0.6 eV for each Yb atom beyond its usual error, and divalent YbCl₂ by 0.4, in our tests against measurement.", "r²SCAN puts ytterbium's filled 4f states too high, so the real gap may be much wider than r²SCAN's."], "structure": {"cell": {"a": 6.115, "c": 6.712}, "sites": [["Yb", "2c", "1/3", "2/3", 0], ["Yb", "2e", 0, 0, 0.2339], ["Mg", "3g", 0.4383, 0, 0.5], ["H", "2d", "1/3", "2/3", 0.5], ["H", "3f", 0.7367, 0, 0], ["H", "3g", 0.7739, 0, 0.5], ["H", "6i", 0.382, 0, 0.2163]], "relaxed_in": "r²SCAN", "starting_structure": "a calculated one from the Materials Project"}, "values": {"band_gap_eV": 2.37, "gap_type": "indirect, but nearly direct", "valence_top_at": "near k = (0.2, 0.2, 0)", "conduction_bottom_at": "near k = (0.39, 0.23, 0.5)", "least_direct_gap_eV": 2.39, "least_direct_gap_at": "near k = (0.39, 0.23, 0.5)", "band_gap_with_spin_orbit_eV": 1.84, "gap_type_with_spin_orbit": "direct, or nearly so", "least_direct_gap_with_spin_orbit_eV": 1.84}, "ground_state": {"method": "r²SCAN", "program": "dft", "energy_above_hull_meV_per_atom": 14, "band_gap_eV": 0.74, "band_gap_with_spin_orbit_eV": 0.4, "magnetic_order": "none"}, "run_times": {"this_property": ["HSE06 single point with band energies, 2 runs (21 atoms): 45 s (3×3×3 k-mesh, bands at 3 k-points) and 3.0 min (100 k-points, bands at 7 k-points) on 16 vCPUs (AMD EPYC).", "HSE06+SOC single point with band energies (21 atoms, 3×3×3 k-mesh, bands at 3 k-points): 3.4 min on 16 vCPUs (AMD EPYC).", "Together these used 1.9 vCPU-hours."]}}